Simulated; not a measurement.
{"formula": "ZnSe2O5", "space_group": "C2/c", "property": "orbital make-up of the electronic states", "method": {"name": "r²SCAN, with Löwdin's projections of the states", "program": "our DFT code", "known_error": "In our tests on 61 crystals, our DFT code and VASP agreed within 0.05 eV on a centre and 1 point on a share nine times in ten, but another choice of orbitals often changes a share by 10 to 60% of itself, and typically moves a centre by 0.1 eV, or by 0.3 for an early metal's d and 0.7 for a metal's p."}, "notes": ["Our DFT code projects the states on free atoms' orbitals, made orthogonal by Löwdin's method, and our own script averages over energy, so counts and shares are approximate.", "A shell's centre is the mean energy of the middle 80% of its filled states, over all its element's atoms, and its marks are the means around their 10% and 90% points. Its count includes its share of the bonds, so a formally empty shell has one too.", "What a shell has below the lowest energy that is counted, as in the 2s bands of N, O and F, is left out, so its count can be short.", "In our tests against measurement (in arXiv:1505.05245 and arXiv:2007.11150), r²SCAN put the d states of Zn and Cd 1.6 to 3.2 eV too high.", "Energies are from the valence-band top, and states are counted down to −12 eV, or −17 for Zn 3d. A shell may have gaps between its marks, so its centre is a mean and needn't be a level. Weight in a distant band can pull a mark far out, and the centre too.", "The shares of the highest filled and the lowest empty state are means over any states that are degenerate with them. Those within 0.3 eV can differ, since a flatter band nearby can outweigh that state.", "The rest of the states lies in shells that aren't named, such as most elements' outer s, or in no orbital, as between the atoms. Most metals' empty p shells aren't projected on, so their neighbours' counts and shares take in part of that weight.", "These states are calculated without spin–orbit coupling, which would split Se 4p.", "The remaining notes are on the crystal's structure and ground state.", "The gap in r²SCAN is typically 20 to 30% too narrow, by our tests."], "structure": {"cell": {"a": 7.96, "b": 10.628, "c": 5.749, "beta": 118.08}, "sites": [["Zn", "4e", 0, 0.0795, 0.25], ["Se", "8f", 0.1524, 0.3566, 0.1242], ["O", "4e", 0, 0.4227, 0.25], ["O", "8f", 0.1481, 0.0663, 0.6627], ["O", "8f", 0.1908, 0.2091, 0.2336]], "relaxed_in": "r²SCAN", "starting_structure": "a guess, made by putting other elements into another crystal's structure, and relaxing or resizing it with learned potentials"}, "values": {"filled_shells": {"Zn 3d": {"electrons_per_atom": 10.0, "centre_eV": -4.26, "lower_mark_eV": -5.6, "upper_mark_eV": -2.5}, "Se 4p": {"electrons_per_atom": 2.0, "centre_eV": -4.96, "lower_mark_eV": -7.1, "upper_mark_eV": -1.4}, "O 2p": {"electrons_per_atom": 4.8, "centre_eV": -2.98, "lower_mark_eV": -6.5, "upper_mark_eV": -0.8}}, "shares_within_0.3_eV_of_the_valence_band_top_percent": {"O 2p": 73, "Se 4p": 11, "Zn 3d": 4, "the rest": 12}, "shares_within_0.3_eV_of_the_conduction_band_bottom_percent": {"Se 4p": 56, "O 2p": 22, "the rest": 22}, "shares_of_the_highest_filled_state_percent": {"O 2p": 72, "Se 4p": 12, "Zn 3d": 2, "the rest": 14}, "shares_of_the_lowest_empty_state_percent": {"Se 4p": 51, "O 2p": 16, "the rest": 33}}, "ground_state": {"method": "r²SCAN", "program": "our DFT code", "energy_above_hull_meV_per_atom": 7, "magnetic_order": "none"}, "notes_on_the_results": {"notes": ["The remaining notes are on the crystal's structure and ground state.", "The crystal lies 7 meV per atom above another structure of this formula, one from the Materials Project in space group Pbcn."]}, "run_times": {"this_property": ["Our DFT code, r²SCAN single point with density of states (16 atoms, 5×5×5 k-mesh, 1,100-point k-mesh for the density of states): 29 s on 16 vCPUs (AMD EPYC)."]}}